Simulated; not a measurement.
{"formula": "Mn2Fe3Ge", "space_group": "I4_1/amd", "property": "magnetic ground state among collinear orders", "method": {"name": "r²SCAN", "program": "dft", "known_error": "On metals of V to Ni other than oxides and halides in our tests, it told rightly whether a magnet has a net moment or is an antiferromagnet in 82 of 96, made strong magnets' net moments 14% too large on average, and gave moments to 13 of 22 that have no magnetic order. Its competing phases and elements may have used any of our builds. Put on one zero, their energies agreed within 0.13 meV per atom in nine of ten, but about one magnetic run in fifty ended in another state."}, "notes": ["The moments are spins alone, and a site's is that within a sphere whose radius is about 0.4 of its atom's shortest bond.", "A label such as Fe1 counts that element's sites, in the structure's order.", "r²SCAN puts the magnetic metals Cr, Fe and Co too low in energy beside many of their compounds, so one that has been made can seem unstable, most of all where that element is among its competing phases.", "Plain r²SCAN's moments in the antiferromagnetic metals that we tested were about right where the measured ones are large, but 1 to 2 μB too high where those are about 2 μB or less. Plain r²SCAN also gives moments, small or large, to many metals that have no magnetic order.", "r²SCAN's large moments on Mn made several metals' volumes over 5% too large in our tests."], "caution": "Some of these results are doubtful; see the notes after them.", "values": {"magnetic_order": "antiferromagnetic", "kind_of_order_is_decided_in_this_method": true, "net_moment_μB_per_formula_unit": 0.0, "site_moments_μB": {"Mn": [3.2, -3.2], "Fe1": [2.65, -2.65], "Fe2": [2.38, -2.38], "Ge": [0.14, -0.14]}, "list_of_orders": [{"order": "the ground state's order (spins opposed in none of the Fe2–Mn pairs at 2.57 Å, none of the Fe1–Fe2 pairs at 2.58 Å and all of the Mn–Mn pairs at 2.59 Å)", "energy_meV_per_magnetic_atom": -82}, {"order": "parallel spins", "energy_meV_per_magnetic_atom": 0}, {"order": "spins opposed in none of the Fe2–Mn pairs at 2.57 Å, all of the Fe1–Fe2 pairs at 2.58 Å and all of the Mn–Mn pairs at 2.59 Å", "energy_meV_per_magnetic_atom": 34}, {"order": "spins opposed in all of the Fe2–Mn pairs at 2.57 Å, none of the Fe1–Fe2 pairs at 2.58 Å and all of the Mn–Mn pairs at 2.59 Å", "energy_meV_per_magnetic_atom": 66}, {"order": "Fe opposed to Mn (spins opposed in all of the Fe2–Mn pairs at 2.57 Å, none of the Fe1–Fe2 pairs at 2.58 Å and none of the Mn–Mn pairs at 2.59 Å)", "energy_meV_per_magnetic_atom": 99}]}, "structure": {"origin_choice": 2, "cell": {"a": 3.636, "c": 22.447}, "sites": [["Mn", "8e", 0, 0.25, 0.209], ["Fe", "4a", 0, 0.75, 0.125], ["Fe", "8e", 0, 0.25, 0.0432], ["Ge", "4b", 0, 0.25, 0.375]], "relaxed_in": "r²SCAN", "starting_structure": "a calculated one from the Alexandria database"}, "ground_state": {"method": "r²SCAN", "program": "dft", "energy_above_hull_meV_per_atom": 85}, "notes_on_the_results": {"notes": ["By their coarse meshes of k-points, the list's energies can be several meV off.", "The crystal's relaxation moved far from the starting structure.", "Spins are opposed in all of the Mn–Mn pairs at 2.59 Å and in none of the Fe1–Mn pairs at 2.62 Å. The spins form (001) layers 1.9 Å apart, three up and three down.", "This is the lowest state found from 30 collinear starts. The list's distances and energies, per Mn or Fe atom, are from rougher runs with fewer k-points, on one structure close to the final one. With the two compared states relaxed and with the full k-points, this state lies 12.6 meV per Mn or Fe atom below parallel spins. The list leaves out further states, from +89 up."]}}